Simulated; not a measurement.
{"formula": "Cs5Cd2Tl11", "space_group": "Amm2", "property": "surface energy and work function", "of": {"face": "(0 1 0)", "termination": "2 Cs, with 2 Tl at 0.67 Å beneath it as cut"}, "method": {"name": "r²SCAN on a slab", "program": "dft", "known_error": "In our r²SCAN tests, work functions were 0.2 eV too low on average and up to 0.7 (37 faces of 16 crystals), and five elements' mean surface energies within 21% of measurement; compounds' are untested."}, "notes": ["The surface stress is rough: in our test on one face of a metal, it went from 0.8 to 1.9 N/m with the mesh and the thickness.", "The cut breaks 20.8 Cs–Tl (3.86 to 4.19 Å) and 5.2 Cs–Cs (4.57 Å) bonds per nm², for the two new faces together.", "The slab is bare and stoichiometric. A learned potential (PET-OMat) chose its cut and starting positions, from which r²SCAN relaxed it. A reconstruction may have been missed, and no other thickness was tried.", "The values leave out spin–orbit coupling."], "caution": "Some of these results are doubtful; see the notes after them.", "values": {"surface_energy_J_per_m2": 0.23, "work_function_eV": 2.0, "tensile_surface_stress_averaged_over_directions_N_per_m": 0.2, "outer_atoms_move_out_from_slab_middle_A": {"Cs": {"least": 0.09, "greatest": 0.51}}}, "structure": {"cell": {"a": 5.723, "b": 18.333, "c": 13.432}, "sites": [["Cs", "2a", 0, 0, 0], ["Cs", "4d", 0, 0.1904, 0.2147], ["Cs", "4e", 0.5, 0.1913, 0.925], ["Cd", "4c", 0.2501, 0, 0.5698], ["Tl", "2a", 0, 0, 0.3518], ["Tl", "2b", 0.5, 0, 0.205], ["Tl", "2b", 0.5, 0, 0.7904], ["Tl", "4d", 0, 0.0958, 0.7417], ["Tl", "4d", 0, 0.155, 0.5003], ["Tl", "4e", 0.5, 0.0993, 0.3936], ["Tl", "4e", 0.5, 0.1533, 0.6353]], "relaxed_in": "r²SCAN", "starting_structure": "a calculated one from the Materials Project", "slab": {"atoms": 36, "thickness_A": 18.3, "surface_cell": {"a": 5.72, "b": 13.43, "gamma": 90.0}}}, "ground_state": {"method": "r²SCAN", "program": "dft", "energy_above_hull_meV_per_atom": 0, "magnetic_order": "none"}, "notes_on_the_results": {"notes": ["The atoms of so soft a crystal can stay where the learned potential left them, with forces under the limit, so the outer atoms' moves are unsure.", "Another cut of this face gives 0.26 J/m²."]}, "run_times": {"this_property": ["The learned potential PET-OMat, first guess at the structure, which DFT may not use (18 atoms): 7 s on 4 vCPUs (AMD EPYC).", "The learned potential PET-OMat, screening and relaxations of candidate slabs, 3 runs (at most 112 atoms): from 65 s (1 face) to 6.1 min (12 faces) on 16 vCPUs, summing to 8.7 min.", "r²SCAN relaxation in a fixed cell, 6 runs (cell with vacuum): from 67 s (18 atoms, 28 k-points, 5 steps) to 3.7 min (36 atoms, 21 k-points, 5 steps) on 16 vCPUs, summing to 12 min.", "r²SCAN single point, 10 runs: from 42 s (18 atoms, 50 k-points, cell with vacuum) to 3.6 min (36 atoms, 150 k-points) on 16 vCPUs, summing to 18 min.", "Together these used 10 vCPU-hours.", "These runs were for 6 cuts of its faces together."]}}